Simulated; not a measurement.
{"formula": "Nb4Fe3Si5", "space_group": "Amm2", "property": "plasma frequency and Fermi velocity", "method": {"name": "r²SCAN", "program": "The DFT code and BoltzTraP2 26.3.1", "known_error": "In our tests on 28 metals, its plasma frequencies missed the measured ones by 13% in the median and were mostly too high, most of all in the magnets Fe and FeSn, at 1.7 and 2.6 times the measured."}, "notes": ["BoltzTraP2 interpolated the bands from 843 irreducible k-points. The sums over the Fermi surface are at 300 K, without spin–orbit coupling. The plasma frequency is Drude's, unscreened. All electrons are taken to have one mean free path λ, which isn't calculated. Correlations that make electrons heavier are left out.", "These are the figures of the magnetic order that is given, and can change much with that order.", "The remaining notes are on the crystal's structure and ground state.", "r²SCAN puts the magnetic metals Cr, Fe and Co too low in energy beside many of their compounds, so one that has been made can seem unstable, most of all where that element is among its competing phases.", "r²SCAN can give a metal moments that are too large, or that the real one lacks, and can choose the wrong order."], "values": {"plasma_frequency_eV": 1.51, "rms_fermi_velocity_1e5_m_per_s": 1.83, "resistivity_times_mean_free_path_1e-16_ohm_m2": 43.9, "lowest_plasma_frequency_eV": 1.25, "highest_plasma_frequency_eV": 1.67, "resistivity_times_mean_free_path_along_best_axis_1e-16_ohm_m2": 33.8, "resistivity_times_mean_free_path_along_worst_axis_1e-16_ohm_m2": 61.2}, "structure": {"cell": {"a": 7.651, "b": 4.963, "c": 8.429}, "sites": [["Nb", "4c", 0.1862, 0, 0], ["Nb", "4c", 0.3192, 0, 0.3347], ["Fe", "2a", 0, 0, 0.5027], ["Fe", "4c", 0.2539, 0, 0.6699], ["Si", "2b", 0.5, 0, 0.8368], ["Si", "4d", 0, 0.2467, 0.2536], ["Si", "4e", 0.5, 0.2466, 0.0841]], "relaxed_in": "r²SCAN", "starting_structure": "a calculated one from the Alexandria database"}, "ground_state": {"method": "r²SCAN", "program": "dft", "energy_above_hull_meV_per_atom": 46, "magnetic_order": "antiferromagnetic"}, "notes_on_the_results": {"notes": ["The plasma frequency is 1.67 eV along b, 1.56 along a and 1.25 along c, with a root mean square of 1.51. On their own k-mesh, these sums have 0.35 states per eV and atom at the Fermi level.", "The resistivity times λ is 33.8 × 10⁻¹⁶ Ω m² along b, 44.5 along a and 61.2 along c, with a harmonic mean of 43.9."]}, "run_times": {"this_property": ["r²SCAN single point with band energies, 9 runs (24 atoms, 300 k-points, spin-polarised): from 49 s (bands at 62 k-points) to 5.5 min (bands at 320 k-points) on 16 vCPUs, summing to 24 min.", "BoltzTraP2, band interpolation and Boltzmann transport, 4 runs (24 atoms): from 4 s (18 bands, 124 irreducible k-points) to 9 s (20 bands, 843 irreducible k-points) on 4 vCPUs (AMD EPYC), summing to 25 s.", "Together these used 6.5 vCPU-hours."]}}